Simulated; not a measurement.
{"formula": "Sn2As2Te5", "space_group": "P-3m1", "property": "Seebeck coefficient against doping and temperature", "of": {"carriers": "electrons"}, "method": {"name": "Boltzmann equation at a constant relaxation time, on r²SCAN's bands with spin–orbit coupling and without rVV10", "program": "The DFT code and BoltzTraP2 26.3.1", "known_error": "In our tests on six undoped semimetals at 300 K, it had the wrong sign in four, and missed the measured coefficients by 9 to 177 μV/K. In later tests with the DFT code on ScAs and WSi₂, whose bands overlap by over 1 eV, it had the right signs, and missed their small coefficients by up to 7 μV/K. In our tests on 18 doped crystals with gaps under 1 eV in r²SCAN, it missed 76 measured coefficients by 24 μV/K in the median, and nine in ten by under 100. Our checks add no k-points between the lines that a note describes, so a value can occasionally be off by several times what they show, above all where many bands cross near an edge, as in a supercell."}, "notes": ["The undoped values hang on the gap, and the coefficient above all on the assumption that electrons and holes have the same relaxation time.", "Each mass is that of one parabolic band with as many electrons and the same conductivity or Seebeck coefficient. Those are of the electrons alone, and count the undoped crystal's own among them.", "The values without an axis are for grains of all orientations side by side.", "While one sign of carrier conducts, the coefficient depends on how the relaxation time changes with energy, and not on its length. The second set of values has scattering in proportion to the density of states, which in doped crystals missed measurements by more, nearly always falling short, and sometimes had the wrong sign.", "Doping only moves the Fermi level in the static crystal's bands, which is crude at 10²¹ per cm³. Phonon drag and polarons are left out, and whether the crystal can be so doped or so heated isn't calculated.", "The remaining notes are on the crystal's structure and ground state.", "With spin–orbit coupling a gap in r²SCAN+rVV10 is usually too narrow, so it needn't be nearer the real one than the gap without."], "caution": "Some of these results are doubtful; see the notes after them.", "values": {"net_doping_per_cm3": [1e+18, 1e+19, 1e+20, 1e+21], "seebeck_coefficient_microvolt_per_K": {"300 K": [106, -114, -108, -55], "600 K": [83, 52, -137, -104], "900 K": [41, 31, -74, -141]}, "seebeck_coefficient_with_scattering_by_density_of_states_microvolt_per_K": {"300 K": [10, -5, -32, 12], "600 K": [32, 25, -30, -9], "900 K": [24, 21, -7, -30]}, "seebeck_coefficient_by_axis_microvolt_per_K": {"a": {"300 K": [89, -124, -108, -49], "600 K": [66, 35, -138, -92], "900 K": [26, 16, -80, -124]}, "c": {"300 K": [195, -39, -110, -85], "600 K": [162, 136, -125, -158], "900 K": [102, 91, -47, -201]}}, "conductivity_over_relaxation_time_1e18_per_ohm_m_s": {"300 K": [1.3, 1.5, 8.5, 74], "600 K": [6.5, 6.3, 9.1, 71], "900 K": [14, 14, 15, 67]}, "conductivity_over_relaxation_time_by_axis_1e18_per_ohm_m_s": {"a": {"300 K": [1.6, 2.0, 11, 92], "600 K": [8.1, 7.9, 12, 86], "900 K": [17, 17, 18, 79]}, "c": {"300 K": [0.64, 0.54, 2.7, 37], "600 K": [3.4, 3.1, 3.4, 40], "900 K": [8.5, 8.3, 7.7, 43]}}, "undoped_seebeck_coefficient_microvolt_per_K": {"300 K": 135, "600 K": 86, "900 K": 42}, "undoped_seebeck_coefficient_with_scattering_by_density_of_states_microvolt_per_K": {"300 K": 15, "600 K": 33, "900 K": 24}, "undoped_seebeck_coefficient_by_axis_microvolt_per_K": {"a": {"300 K": 119, "600 K": 70, "900 K": 27}, "c": {"300 K": 213, "600 K": 164, "900 K": 104}}, "undoped_conductivity_over_relaxation_time_1e18_per_ohm_m_s": {"300 K": 1.4, "600 K": 6.6, "900 K": 14}, "undoped_conductivity_over_relaxation_time_by_axis_1e18_per_ohm_m_s": {"a": {"300 K": 1.7, "600 K": 8.1, "900 K": 17}, "c": {"300 K": 0.7, "600 K": 3.4, "900 K": 8.5}}, "undoped_carriers_of_each_sign_per_cm3": {"300 K": 3.5e+18, "600 K": 2.7e+19, "900 K": 7.6e+19}, "fermi_level_above_the_conduction_band_bottom_eV": {"300 K": [0.02, 0.05, 0.14, 0.38], "600 K": [0.02, 0.03, 0.11, 0.35], "900 K": [0.03, 0.03, 0.08, 0.32]}, "conductivity_mass_in_electron_masses": {"300 K": [0.22, 0.24, 0.33, 0.38], "600 K": [0.33, 0.33, 0.36, 0.4], "900 K": [0.38, 0.38, 0.39, 0.42]}, "seebeck_mass_in_electron_masses": {"300 K": [0.47, 0.58, 0.86, 1.9], "600 K": [0.91, 0.92, 1.0, 1.9], "900 K": [1.3, 1.3, 1.3, 1.9]}, "highest_power_factor_over_relaxation_time_1e10_W_per_m_K2_s": {"300 K": 22, "600 K": 77, "900 K": 130}, "doping_at_that_power_factor_per_cm3": {"300 K": 1e+21, "600 K": 1e+21, "900 K": 1e+21}, "seebeck_coefficient_at_that_power_factor_microvolt_per_K": {"300 K": -55, "600 K": -104, "900 K": -141}, "with_a_coefficient_of_at_least_100_microvolt_per_K": {"highest_power_factor_over_relaxation_time_1e10_W_per_m_K2_s": {"300 K": 10}, "doping_at_that_power_factor_per_cm3": {"300 K": 8e+19}, "seebeck_coefficient_at_that_power_factor_microvolt_per_K": {"300 K": -120}}, "gap_of_these_bands_eV": 0.01}, "structure": {"cell": {"a": 4.239, "c": 17.031}, "sites": [["Sn", "2d", "1/3", "2/3", 0.1148], ["As", "2c", 0, 0, 0.3325], ["Te", "1a", 0, 0, 0], ["Te", "2d", "1/3", "2/3", 0.419], ["Te", "2d", "1/3", "2/3", 0.7739]], "relaxed_in": "r²SCAN+rVV10", "starting_structure": "a calculated one, made by putting other elements into a structure from the Materials Project or the Crystallography Open Database and relaxing it with the learned potential PET-OMat"}, "ground_state": {"method": "r²SCAN+rVV10", "program": "dft", "energy_above_hull_meV_per_atom": 34, "magnetic_order": "none"}, "notes_on_the_results": {"notes": ["The undoped crystal's own electrons and holes change the coefficient by 10 μV/K or more up to 10¹⁹ per cm³ at 300 K, up to 10²⁰ at 600 K and up to 10²⁰ at 900 K, and the second set's often at heavier doping and lower temperature too. Those values, of which some even have their sign reversed, hang on the gap, and on giving electrons and holes the same relaxation time. r²SCAN usually makes a gap too narrow.", "The bands have next to no gap or overlap, against a gap of 0.15 eV without spin–orbit coupling. A narrow gap or an overlap can change much with the method, and these results with it.", "The sums count the calculated bands' states within 1.2 eV of the band edges, with BoltzTraP2's limit on the Fermi function's argument (fd._FD_XMAX) set to 60. For the second set, our script finds the mean squared velocity at each energy in bins of 0.005 meV, on up to eight randomly shifted k-meshes.", "BoltzTraP2 interpolated the bands from 4,010 k-points that symmetry leaves distinct, and misses further points near the edges by about 1 meV. The crystal's lattice planes lie up to 17.0 Å apart, so each k-point near a band edge was put on a line of 16 across the zone, at right angles to those planes. As a check, the sums were repeated with lines of half as many, and with a Fourier series that is smoother from one line to the next, and on a coarser mesh of the interpolated bands, each time with other random shifts. That changes the given tables of Seebeck coefficients and conductivities by 5% or less, with a coefficient's size taken as at least 86 μV/K and at most 500.", "The highest power factor is sought among the dopings of 10¹⁷ to 10²¹ per cm³ that give the coefficient the carriers' own sign, and leave the Fermi level within 0.5 eV of the gap. At 300, 600 and 900 K it is still rising at one of those limits. At 300 K its coefficient is under 100 μV/K in size, so the carriers' own conduction of heat would leave a poor thermoelectric.", "The remaining notes are on the crystal's structure and ground state.", "In r²SCAN+rVV10, a gap as narrow as this crystal's is often half the real one, or less."]}, "run_times": {"this_property": ["r²SCAN single point, 2 runs (9 atoms): 8 s (36 k-points) and 14 s (225 k-points) on 4 vCPUs (AMD EPYC).", "r²SCAN single point with band energies, 2 runs (9 atoms, 144 k-points): 11 s (bands at 96 k-points) and 12 s (bands at 78 k-points) on 16 vCPUs (AMD EPYC).", "r²SCAN single point with band energies, 3 runs (9 atoms, 144 k-points): from 13 s to 25 s (both of those: bands at 51 k-points) on 4 vCPUs, summing to 53 s.", "r²SCAN+SOC single point with band energies, 4 runs (9 atoms, 98 k-points): from 15 s (bands at 27 k-points) to 55 s (bands at 258 k-points) on 16 vCPUs (AMD EPYC), summing to 2.6 min.", "r²SCAN+SOC single point with band energies, 14 runs (9 atoms, 98 k-points): from 49 s to 4.4 min (both of those: bands at 244 k-points) on 16 vCPUs (Intel Xeon), summing to 26 min.", "BoltzTraP2, band interpolation and Boltzmann transport, 2 runs (9 atoms, 10 bands, 4,010 irreducible k-points): 3.0 to 3.4 min each on 16 vCPUs.", "BoltzTraP2, band interpolation and Boltzmann transport, 2 runs (9 atoms, 10 bands): 62 s (2,018 irreducible k-points) and 2.2 min (4,010 irreducible k-points) on 4 vCPUs (Intel Xeon).", "Together these used 9.8 vCPU-hours."]}}